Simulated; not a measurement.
{"formula": "SrLa4In5", "space_group": "P4/mmm", "property": "orbital make-up of the electronic states", "method": {"name": "r²SCAN, with Löwdin's projections of the states", "program": "our DFT code", "known_error": "In our tests on 61 crystals, our DFT code and VASP agreed within 0.05 eV on a centre and 1 point on a share nine times in ten, but another choice of orbitals often changes a share by 10 to 60% of itself, and typically moves a centre by 0.1 eV, or by 0.3 for an early metal's d and 0.7 for a metal's p."}, "notes": ["Our DFT code projects the states on free atoms' orbitals, made orthogonal by Löwdin's method, and our own script averages over energy, so counts and shares are approximate.", "A shell's centre is the mean energy of the middle 80% of its filled states, over all its element's atoms, and its marks are the means around their 10% and 90% points. Its count includes its share of the bonds, so a formally empty shell has one too.", "Energies are from the Fermi level, and states are counted down to −12 eV, or −17 for La 5d, In 5s and In 5p. A shell may have gaps between its marks, so its centre is a mean and needn't be a level. Weight in a distant band can pull a mark far out, and the centre too.", "Densities of states are of both spins, and are converged to about 5%, except beside narrow peaks and in dips. Those at the Fermi level are averaged over about 0.1 eV, so beside a steep edge they take in its tail.", "The rest of the states lies in shells that aren't named, such as most elements' outer s, or in no orbital, as between the atoms. Most metals' empty p shells aren't projected on, so their neighbours' counts and shares take in part of that weight.", "The empty d shell of Sr is projected on for the shares, and not for the counts.", "The d shells of Sr and La are wide enough to take in part of the neighbours' states, so their weight in the filled states and at the Fermi level can be too high.", "The f shell of La is empty in the free atom, so its count is mixed in from other states, and its weight in the filled states and at the Fermi level depends much on the projection.", "These states are calculated without spin–orbit coupling, which would split In 5p."], "values": {"filled_shells": {"La 5d": {"electrons_per_atom": 2.2, "centre_eV": -1.84, "lower_mark_eV": -5.3, "upper_mark_eV": -0.3}, "La 4f": {"electrons_per_atom": 0.1, "centre_eV": -1.02, "lower_mark_eV": -3.3, "upper_mark_eV": -0.2}, "In 5s": {"electrons_per_atom": 1.3, "centre_eV": -5.37, "lower_mark_eV": -6.3, "upper_mark_eV": -3.5}, "In 5p": {"electrons_per_atom": 2.1, "centre_eV": -1.46, "lower_mark_eV": -3.5, "upper_mark_eV": -0.4}}, "states_at_the_fermi_level_per_eV_per_atom": 0.49, "mean_states_per_eV_per_atom_in_ranges_from_the_fermi_level": {"−1.5 to 0 eV": 0.71, "−0.3 to 0 eV": 0.57, "0 to 0.3 eV": 0.61, "0 to 1.5 eV": 1.19}, "shares_at_the_fermi_level_percent": {"La 5d": 51, "In 5p": 28, "Sr 4d": 9, "La 4f": 5, "In 5s": 4, "the rest": 3}, "states_at_the_fermi_level_per_eV_per_atom_of_its_element": {"Sr 4d": 0.42, "La 5d": 0.62, "La 4f": 0.067, "In 5s": 0.04, "In 5p": 0.27}}, "structure": {"cell": {"a": 3.981, "c": 19.869}, "sites": [["Sr", "1a", 0, 0, 0], ["La", "2g", 0, 0, 0.2015], ["La", "2g", 0, 0, 0.4012], ["In", "1d", 0.5, 0.5, 0.5], ["In", "2h", 0.5, 0.5, 0.1059], ["In", "2h", 0.5, 0.5, 0.3033]], "relaxed_in": "r²SCAN", "starting_structure": "a calculated one from the Alexandria database"}, "ground_state": {"method": "r²SCAN", "program": "our DFT code", "energy_above_hull_meV_per_atom": 26, "magnetic_order": "none"}, "notes_on_the_results": {"notes": ["Within 1.5 eV of the Fermi level the density of states, per eV and atom and averaged over about 0.1 eV, is highest (1.85) at the upper end of that range. Within 1.5 eV of the Fermi level it is lowest (0.49) at −0.05 eV."]}, "run_times": {"this_property": ["Our DFT code, r²SCAN single point with density of states, 2 runs (10 atoms, 243 k-points, 1,156-point k-mesh for the density of states): 29 to 30 s each on 16 vCPUs (AMD EPYC).", "Of these, the runs added for the analysis of the shells (methods run: r²SCAN) used 7.7 vCPU-minutes.", "Of these, the runs added for the analysis of the Fermi level (methods run: r²SCAN) used 8.0 vCPU-minutes.", "A calculation may also rest on runs that weren't added for it."]}}